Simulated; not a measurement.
{"formula": "La2ZrS5", "space_group": "Pnma", "property": "relaxed structure and ground state", "method": {"name": "r²SCAN+rVV10", "program": "dft", "in_general": "The crystal is relaxed with density functional theory in a plane-wave PAW code, using r²SCAN+rVV10, with spin. That is r²SCAN, a meta-GGA functional, with the nonlocal rVV10 term for dispersion forces. DFT starts from a learned potential's guess (PET-MAD or PET-OMat) where that lies near the starting structure, and from the starting structure too where the guess goes far. A few collinear magnetic orders are tried wherever a moment survives, and the relaxation keeps the starting symmetry unless such an order lowers it. All this is at 0 K, for perfectly ordered crystals, without zero-point energy, spin–orbit coupling or a Hubbard U."}, "values": {"volume_Å3_per_atom": 21.88, "density_g_per_cm3": 5.02, "formation_energy_eV_per_atom": -2.331, "cohesive_energy_eV_per_atom": 6.06, "band_gap_eV": 1.4, "least_direct_gap_eV": 1.4, "magnetic_order": "none"}, "structure": {"cell": {"a": 11.498, "b": 8.225, "c": 7.402}, "sites": [["La", "8d", 0.1714, 0.0018, 0.0579], ["Zr", "4c", 0.01, 0.25, 0.5729], ["S", "4c", 0.0044, 0.25, 0.9422], ["S", "4c", 0.1921, 0.25, 0.3602], ["S", "4c", 0.292, 0.25, 0.84], ["S", "8d", 0.0738, 0.5347, 0.677]], "relaxed_in": "r²SCAN+rVV10", "starting_structure": "a measured one from the Crystallography Open Database", "before_relaxation": {"space_group": "Pnma", "cell": {"a": 11.478, "b": 8.201, "c": 7.38}, "sites": [["La", "8d", 0.1712, 0.0018, 0.0584], ["Zr", "4c", 0.01, 0.25, 0.5709], ["S", "4c", 0.0044, 0.25, 0.9423], ["S", "4c", 0.1931, 0.25, 0.3594], ["S", "4c", 0.2915, 0.25, 0.84], ["S", "8d", 0.0736, 0.5347, 0.6777]]}}, "measured": ["Measured at 100 K: a = 11.478 Å, b = 8.201 Å and c = 7.380 Å (Raw and Ibers, Acta Crystallographica E, 2011; COD 2232987). The relaxed volume is 0.8% larger. In the measured cell, the relaxed fractional coordinates put every atom within 0.02 Å of its measured place."], "notes_on_the_results": {"notes": ["Relaxed La₂ZrS₅: space group Pnma, 32 atoms in the primitive cell, 21.88 Å³ per atom, 5.02 g/cm³", "Neighbours: La has 9 S (8 at 2.89 to 3.07 and 1 at 3.45 Å). Zr has 7 S at 2.57 to 2.74 Å. S1 has 1 Zr at 2.73 Å and 4 La (2 at 2.89 and 2 at 2.93 Å). S2 has 1 Zr at 2.62 Å and 4 La (2 at 2.98 and 2 at 3.04 Å). S3 has 1 Zr at 2.59 Å and 4 La (2 at 2.95 and 2 at 2.97 Å). S4 has 2 Zr at 2.57 and 2.74 Å (107° apart) and 3 La (1 at 3.05, 1 at 3.07 and 1 at 3.45 Å).", "Formation energy: −2.331 eV per atom, from double hcp La (space group P6_3/mmc), ω-Zr (space group P6/mmm, lower in r²SCAN+rVV10 than its usual form) and orthorhombic S₈ (space group Fddd).", "Magnetism: no moments survive from a start with parallel spins.", "Band gap (r²SCAN+rVV10): 1.40 eV, direct, at Γ."]}, "run_times": {"this_calculation": ["The learned potential PET-MAD, first guess at the structure, which DFT may not use (32 atoms): 15 s on 4 vCPUs (AMD EPYC).", "r²SCAN+rVV10 single point, 2 runs (32 atoms): 24 s (18 k-points, spin-polarised) and 65 s (72 k-points) on 16 vCPUs.", "r²SCAN+rVV10 relaxation (32 atoms, 18 k-points, 6 steps): 73 s on 16 vCPUs (Intel Xeon).", "r²SCAN+rVV10 single point with band energies, 2 runs (32 atoms, 18 k-points): 9 s (bands at 5 k-points) and 52 s (bands at 60 k-points) on 16 vCPUs (AMD EPYC).", "Together these used 60 vCPU-minutes."]}}